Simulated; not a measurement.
{"formula": "C16H13IN2O", "space_group": "P-1", "property": "relaxed structure and formation energy", "method": {"name": "r²SCAN+rVV10", "program": "dft", "known_error": "On molecular and organic crystals with hydrogen in our tests, none with a Hubbard U, it put 14 formation energies 0.1 eV per atom below their measured enthalpies, and made volumes 5% too small, on average. Its competing phases and elements may have used any of our builds. Put on one zero, their energies agreed within 0.13 meV per atom in nine of ten, but about one magnetic run in fifty ended in another state."}, "notes": ["The values with spin–orbit coupling rest on a further run, with no atom moved. All the others leave it out.", "The hull is built from a list of measured and predicted phases of these elements, in the same method. Most of those were relaxed by a learned potential and then loosely by DFT, which in a few left the potential's cell as it was.", "The formation energy leaves out zero-point energy, which matters with so much hydrogen.", "The cohesive energy is relative to free atoms, and not to free molecules.", "An organic compound can lie far above the hull and still keep, since its bonds change only over high barriers.", "The groups are judged by their atoms' distances, and leave out bonds to metals.", "A label such as C1 counts that element's sites, in the structure's order.", "The formation energy is relative to graphite, H₂ molecules, O₂ molecules, N₂ molecules and solid I₂.", "Our list of phases has no other structure of this formula, so none was compared.", "In a crystal of molecules, the gap in r²SCAN+rVV10 was typically 35 to 45% narrower than by G₀W₀ in our tests."], "structure": {"cell": {"a": 8.256, "b": 8.544, "c": 9.891, "alpha": 102.16, "beta": 95.86, "gamma": 95.49}, "sites": [["C", "2i", 0.0226, 0.448, 0.3224], ["C", "2i", 0.0424, 0.1913, 0.3516], ["C", "2i", 0.1166, 0.0606, 0.3778], ["C", "2i", 0.1348, 0.3689, 0.7195], ["C", "2i", 0.1362, 0.3391, 0.3593], ["C", "2i", 0.1402, 0.7946, 0.6825], ["C", "2i", 0.1845, 0.9532, 0.9309], ["C", "2i", 0.2301, 0.9313, 0.797], ["C", "2i", 0.2478, 0.5302, 0.7369], ["C", "2i", 0.2632, 0.0797, 0.036], ["C", "2i", 0.2867, 0.0812, 0.4122], ["C", "2i", 0.305, 0.36, 0.3936], ["C", "2i", 0.3557, 0.0364, 0.7696], ["C", "2i", 0.3802, 0.2286, 0.4203], ["C", "2i", 0.3893, 0.1853, 0.0099], ["C", "2i", 0.4345, 0.1614, 0.8765], ["H", "2i", 0.0465, 0.9446, 0.3705], ["H", "2i", 0.0883, 0.8702, 0.953], ["H", "2i", 0.1298, 0.3344, 0.8197], ["H", "2i", 0.1766, 0.2696, 0.6481], ["H", "2i", 0.1496, 0.7183, 0.4789], ["H", "2i", 0.2282, 0.0957, 0.1401], ["H", "2i", 0.3247, 0.5285, 0.6529], ["H", "2i", 0.3252, 0.5619, 0.837], ["H", "2i", 0.3459, -0.0212, 0.4313], ["H", "2i", 0.3759, 0.4748, 0.3974], ["H", "2i", 0.3905, 0.0195, 0.6658], ["H", "2i", 0.4501, 0.283, 0.0929], ["H", "2i", 0.5125, 0.2395, 0.4446], ["O", "2i", 0.2217, 0.7838, 0.5638], ["N", "2i", 0.0314, 0.6017, 0.3341], ["N", "2i", 0.1256, 0.6413, 0.7291], ["I", "2i", 0.3694, 0.6885, 0.1682]], "relaxed_in": "r²SCAN+rVV10", "before_relaxation": {"source": "a measured one from the Crystallography Open Database", "space_group": "P-1", "cell": {"a": 8.35, "b": 8.769, "c": 10.147, "alpha": 103.11, "beta": 94.98, "gamma": 96.45}, "sites": [["C", "2i", 0.0247, 0.4445, 0.3225], ["C", "2i", 0.0407, 0.194, 0.3511], ["C", "2i", 0.1125, 0.0651, 0.3757], ["C", "2i", 0.1281, 0.3812, 0.7201], ["C", "2i", 0.1353, 0.3369, 0.3581], ["C", "2i", 0.1385, 0.7942, 0.6817], ["C", "2i", 0.1861, 0.9485, 0.9265], ["C", "2i", 0.2282, 0.9307, 0.7948], ["C", "2i", 0.2414, 0.5374, 0.7341], ["C", "2i", 0.2649, 0.0737, 0.0293], ["C", "2i", 0.2814, 0.0873, 0.4087], ["C", "2i", 0.302, 0.358, 0.3901], ["C", "2i", 0.3493, 0.036, 0.768], ["C", "2i", 0.3744, 0.2295, 0.4164], ["C", "2i", 0.384, 0.1796, 0.0027], ["C", "2i", 0.4266, 0.1594, 0.8728], ["H", "2i", 0.049, 0.966, 0.371], ["H", "2i", 0.104, 0.875, 0.946], ["H", "2i", 0.126, 0.355, 0.806], ["H", "2i", 0.164, 0.298, 0.657], ["H", "2i", 0.172, 0.73, 0.503], ["H", "2i", 0.236, 0.086, 0.119], ["H", "2i", 0.308, 0.531, 0.662], ["H", "2i", 0.308, 0.567, 0.819], ["H", "2i", 0.333, 0.002, 0.426], ["H", "2i", 0.365, 0.456, 0.394], ["H", "2i", 0.379, 0.024, 0.678], ["H", "2i", 0.436, 0.266, 0.073], ["H", "2i", 0.488, 0.241, 0.439], ["O", "2i", 0.2218, 0.7857, 0.5658], ["N", "2i", 0.0376, 0.5924, 0.3319], ["N", "2i", 0.1217, 0.6448, 0.7258], ["I", "2i", 0.3813, 0.6895, 0.1715]]}}, "values": {"formation_energy_eV_per_atom": -0.033, "energy_above_hull_meV_per_atom": 240, "cohesive_energy_eV_per_atom": 5.11, "band_gap_eV": 3.21, "gap_is_direct": false, "least_direct_gap_eV": 3.24, "density_g_per_cm3": 1.85, "volume_Å3_per_atom": 10.21, "magnetic_order": "none", "formation_energy_with_spin_orbit_eV_per_atom": -0.032, "band_gap_with_spin_orbit_eV": 3.21, "least_direct_gap_with_spin_orbit_eV": 3.24, "covalent_groups_of_non_metals_per_formula_unit": {"C16H13IN2O": 1}, "dimensions_of_bonding": 0, "is_polar": false, "nearest_neighbours_Å": {"H–O": 1.0, "C–H": 1.08, "C–N": 1.29, "C–C": 1.38, "C–O": 1.4, "C–I": 2.11}, "neighbours": {"C1": "2 N at 1.29 and 1.37 Å and 1 C at 1.46 Å", "C2, C5 and C8": "3 C at 1.38 to 1.53 Å", "C3, C7, C10, C11, C12, C13, C14 and C15": "1 H at 1.08 to 1.09 Å and 2 C at 1.38 to 1.40 Å (C–C–C 118 to 122°)", "C4 and C9": "2 H at 1.09 to 1.10 Å (108 to 109° apart), 1 N at 1.46 to 1.48 Å and 1 C at 1.56 Å (N–C–C 101 to 106°)", "C6": "1 O at 1.40 Å, 1 N at 1.48 Å and 2 C at 1.52 and 1.53 Å", "C16": "2 C at 1.39 Å (121° apart) and 1 I at 2.11 Å", "H1, H2, H3, H4, H6, H7, H8, H9, H10, H11, H12 and H13": "1 C at 1.08 to 1.10 Å", "H5": "1 O at 1.00 Å, facing 1 N at 1.71 Å (O–H···N 178°)", "O": "1 H at 1.00 Å and 1 C at 1.40 Å", "N1": "2 C at 1.29 and 1.48 Å (105° apart)", "N2": "3 C (1 at 1.37, 1 at 1.46 and 1 at 1.48 Å)", "I": "1 C at 2.11 Å"}, "lowest_mixture_of_other_formulas": [{"formula": "C", "share_of_atoms": 0.455}, {"formula": "NH3·H2O", "space_group": "Pbca", "share_of_atoms": 0.212, "formation_energy_eV_per_atom": -0.675}, {"formula": "NH4I", "space_group": "P4/nmm", "share_of_atoms": 0.182, "formation_energy_eV_per_atom": -0.499, "structure_is_from": "the Materials Project"}, {"formula": "CH4", "space_group": "I-43m", "share_of_atoms": 0.151, "formation_energy_eV_per_atom": -0.258, "structure_is_from": "the Materials Project"}], "energy_above_that_mixture_meV_per_atom": 240}, "measured": ["Measured at 294 K: a = 8.350 Å, b = 8.769 Å, c = 10.147 Å, α = 103.11°, β = 94.98° and γ = 96.45° (Rodier et al., Acta Crystallographica C, 1993; COD 2001835). The relaxed volume is 5.7% smaller. In the measured cell, the relaxed fractional coordinates put every atom but H within 0.13 Å of its measured place, and every H within 0.29 Å. A measured place of H is often rough, above all where it was found with X-rays, which hardly see H and put it too near the atom that it is bonded to."], "notes_on_the_results": {"notes": ["DFT reaches this structure both by itself and after a learned potential has taken the relaxation's first steps. No distortion of lower symmetry was looked for, except any that an order of spins or orbitals brings, so the crystal may be unstable against one.", "Its volume ends 6% smaller than in the measured structure from which it began. The calculation leaves out thermal and zero-point expansion.", "The strongest bonds, judged by their lengths, form separate C₁₆H₁₃ON₂I groups, and the shortest contact between those is H–N at 1.71 Å. Between atoms other than H it is O–N at 2.71 Å.", "No moments survive from a start with parallel spins.", "The band gap is indirect, from the zone-boundary point k = (0.5, 0, −0.5) to a point near k = (0.32, 0.32, 0.15). The least direct gap lies at a point near k = (0.34, 0.23, 0.15). Here k is in the reciprocal axes of the conventional cell."]}, "run_times": {"relaxation_and_ground_state": ["The learned potential PET-MAD, first guess at the structure, which DFT may not use (66 atoms): 53 s on 4 vCPUs (AMD EPYC).", "r²SCAN+rVV10 single point, 3 runs (66 atoms): from 9 s (12 k-points) to 36 s (18 k-points, spin-polarised) on 16 vCPUs (Intel Xeon), summing to 74 s.", "r²SCAN+rVV10 relaxation, 4 runs (66 atoms): from 30 s (12 k-points, 11 steps) to 69 s (18 k-points, 13 steps) on 16 vCPUs (Intel Xeon), summing to 3.0 min.", "r²SCAN+rVV10 single point with band energies, 3 runs (66 atoms, 18 k-points): from 24 s (bands at 45 k-points) to 51 s (bands at 78 k-points) on 16 vCPUs (Intel Xeon), summing to 2.1 min.", "r²SCAN+rVV10+SOC single point with band energies (66 atoms, 12 k-points, bands at 15 k-points): 43 s on 16 vCPUs (Intel Xeon).", "Together these used 1.9 vCPU-hours."]}}